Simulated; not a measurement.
{"formula": "Ca3Cu2Ge2P4", "space_group": "P-3m1", "property": "electric field gradients and quadrupole couplings", "method": {"name": "r²SCAN+rVV10", "program": "dft", "known_error": "In our tests on 74 crystals, 83 quadrupole couplings of various elements lay typically 10% from the measured ones, and within 25% four times in five, though small ones can be far off."}, "notes": ["The gradients are for atoms at rest. Vzz is the tensor's principal value of largest size. A coupling is the size of eQVzz/h, for the isotope's tabulated quadrupole moment Q (Stone, IAEA, INDC(NDS)-0833, 2021). A site's number counts its element's sites in the structure's order."], "values": {"sites": {"Ca1": {"Vzz_1e21_V_per_m2": -0.81, "asymmetry": 0.0, "isotope": "43Ca", "quadrupole_coupling_size_MHz": 0.801, "highest_NQR_line_MHz": 0.172}, "Ca2": {"Vzz_1e21_V_per_m2": -0.2, "asymmetry": 0.0, "isotope": "43Ca", "quadrupole_coupling_size_MHz": 0.193, "highest_NQR_line_MHz": 0.041}, "Cu": {"Vzz_1e21_V_per_m2": 12.6, "asymmetry": 0.0, "Vzz_axis": "along c", "isotope": "63Cu", "quadrupole_coupling_size_MHz": 66.8, "highest_NQR_line_MHz": 33.4}, "Ge": {"Vzz_1e21_V_per_m2": -4.03, "asymmetry": 0.0, "isotope": "73Ge", "quadrupole_coupling_size_MHz": 19.1, "highest_NQR_line_MHz": 3.18}, "P1": {"Vzz_1e21_V_per_m2": -3.93, "asymmetry": 0.0}, "P2": {"Vzz_1e21_V_per_m2": -0.08, "asymmetry": 0.0}}}, "structure": {"cell": {"a": 3.91, "c": 16.869}, "sites": [["Ca", "1a", 0, 0, 0], ["Ca", "2c", 0, 0, 0.236], ["Cu", "2d", "1/3", "2/3", 0.1189], ["Ge", "2d", "1/3", "2/3", 0.5839], ["P", "2d", "1/3", "2/3", 0.3454], ["P", "2d", "1/3", "2/3", 0.8822]], "relaxed_in": "r²SCAN+rVV10", "starting_structure": "a calculated one from the Open Quantum Materials Database"}, "ground_state": {"method": "r²SCAN+rVV10", "program": "dft", "energy_above_hull_meV_per_atom": 90, "magnetic_order": "none"}, "notes_on_the_results": {"notes": ["By Löwdin's projections, Cu's d orbitals hold 9.73 electrons, and dxy + dx²−y² − (dxz + dyz)/2 − dz² is −0.04, with z along the axis of Vzz. These counts move charge from anions to cations, so they compare only between sites with like neighbours, and to about 0.03 electron. A positive imbalance makes Vzz more positive, but uneven p orbitals, which aren't counted, often outweigh it.", "At Ca1, Ca2, Ge, P1 and P2, a coarser mesh of k-points may change the gradient by up to a quarter, or by 0.04 × 10²¹ V/m² where it is small."]}, "run_times": {"this_property": ["r²SCAN+rVV10 single point with electric field gradients, 2 runs (11 atoms): 10 s (441 k-points) and 13 s (972 k-points) on 16 vCPUs (AMD EPYC).", "r²SCAN+rVV10 single point (11 atoms, 441 k-points): 11 s on 16 vCPUs (AMD EPYC).", "Together these used 9.1 vCPU-minutes."]}}